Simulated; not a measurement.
{"formula": "La2NiIrGa", "space_group": "P4/nmm", "property": "relaxed structure and formation energy", "method": {"name": "r²SCAN", "program": "our DFT code", "known_error": "On alloys and other crystals with few anions or none in our tests, it missed measured formation enthalpies by 0.05 eV per atom and volumes by 1.5% on average. Its competing phases and elements may have used any of our builds. Put on one zero, their energies agreed within 0.13 meV per atom in nine of ten, but about one magnetic run in fifty ended in another state."}, "notes": ["A learned potential took the relaxation's first steps, and DFT finished it. No distortion of lower symmetry was looked for, except any that an order of spins or orbitals brings, so the crystal may be unstable against one.", "The values with spin–orbit coupling rest on a further run, with no atom moved. All the others leave it out. In our tests on six compounds, our DFT code and VASP differed by 0.01 eV per atom on average in the coupling's effect on the formation energy.", "The hull is built from a list of measured and predicted phases of these elements, in the same method. Most of those were relaxed by a learned potential and then loosely by DFT, which in a few left the potential's cell as it was.", "In our tests the cohesive energies of 22 transition metals missed by 0.4 eV per atom on average, and a compound carries its elements' errors in proportion.", "The states at the Fermi level are averaged over about 0.1 eV.", "A label such as La1 counts that element's sites, in the structure's order.", "The formation energy is relative to double hcp La, ferromagnetic fcc Ni, fcc Ir and α-Ga.", "Our list of phases has no other structure of this formula, so none was compared."], "values": {"formation_energy_eV_per_atom": -0.638, "energy_above_hull_meV_per_atom": 51, "cohesive_energy_eV_per_atom": 5.13, "band_gap_eV": 0.0, "states_at_fermi_level_per_eV_per_atom": 0.69, "unenhanced_sommerfeld_coefficient_mJ_per_K2_per_mol_of_atoms": 1.62, "density_g_per_cm3": 8.42, "volume_Å3_per_atom": 23.6, "magnetic_order": "none", "list_of_orders": [{"order": "parallel spins (0.3 μB on Ni)", "energy_meV_per_magnetic_atom": -10.3}, {"order": "spins opposed in all of the Ni–Ni pairs at 13.31 Å (0.3 μB on Ni)", "energy_meV_per_magnetic_atom": -9.9}, {"order": "no moments", "energy_meV_per_magnetic_atom": 0}], "formation_energy_with_spin_orbit_eV_per_atom": -0.614, "band_gap_with_spin_orbit_eV": 0.0, "states_at_fermi_level_with_spin_orbit_per_eV_per_atom": 0.69, "dimensions_of_bonding": 3, "is_polar": false, "nearest_neighbours_Å": {"Ni–Ga": 2.4, "La–Ir": 2.73}, "neighbours": {"La1": "1 Ir at 2.73 Å, 4 Ni at 3.15 Å and 4 Ga at 3.20 Å", "La2": "5 Ir (1 at 2.96 and 4 at 2.98 Å) [square pyramid]", "Ni": "4 Ga at 2.40 Å, 4 Ni at 2.98 Å and 4 La at 3.15 Å", "Ir": "6 La (1 at 2.73, 1 at 2.96 and 4 at 2.98 Å) [octahedron, angles 86 to 94°]", "Ga": "4 Ni at 2.40 Å and 4 La at 3.20 Å"}, "shortest_distances_of_other_pairs_Å": {"Ga–Ga": 3.78}, "lowest_mixture_of_other_formulas": [{"formula": "LaNiGa", "space_group": "P2_1/c", "share_of_atoms": 0.6, "formation_energy_eV_per_atom": -0.615, "structure_is_from": "the Materials Project"}, {"formula": "LaIr", "space_group": "P6_3/mmc", "share_of_atoms": 0.4, "formation_energy_eV_per_atom": -0.8, "structure_is_from": "Alexandria"}], "energy_above_that_mixture_meV_per_atom": 51}, "structure": {"origin_choice": 2, "cell": {"a": 4.211, "c": 13.308}, "sites": [["La", "2c", 0.25, 0.25, 0.176], ["La", "2c", 0.25, 0.25, 0.6038], ["Ni", "2a", 0.75, 0.25, 0], ["Ir", "2c", 0.25, 0.25, 0.3813], ["Ga", "2c", 0.25, 0.25, 0.9128]], "relaxed_in": "r²SCAN", "before_relaxation": {"source": "a calculated one from the Alexandria database", "space_group": "P4/nmm", "origin_choice": 2, "cell": {"a": 4.234, "c": 13.301}, "sites": [["La", "2c", 0.25, 0.25, 0.1757], ["La", "2c", 0.25, 0.25, 0.6056], ["Ni", "2a", 0.75, 0.25, 0], ["Ir", "2c", 0.25, 0.25, 0.3828], ["Ga", "2c", 0.25, 0.25, 0.9088]]}}, "notes_on_the_results": {"notes": ["This is the lowest state found from 11 collinear starts. The list's distances and energies, per Ni, are from rougher runs with fewer k-points, on the structure relaxed from parallel spins. With the two compared states relaxed and with the full k-points, the lowest of them loses its moments."]}, "run_times": {"relaxation_and_ground_state": ["The learned potential PET-OMat, first guess at the structure, which DFT may not use (10 atoms): 7 s on 4 vCPUs (Intel Xeon).", "Our DFT code, r²SCAN single point, 8 runs (10 atoms): from 11 s (144 k-points, light settings) to 47 s (144 k-points, spin-polarised, light settings) on 4 vCPUs (AMD EPYC), summing to 3.0 min.", "Our DFT code, r²SCAN single point, 13 runs (spin-polarised): from 18 s (20 atoms, 72 k-points, light settings) to 92 s (40 atoms, 54 k-points, light settings) on 16 vCPUs (AMD EPYC), summing to 7.3 min.", "Our DFT code, r²SCAN relaxation (10 atoms, 243 k-points, 5 steps): 11 s on 16 vCPUs (AMD EPYC).", "Our DFT code, r²SCAN single point, 4 runs (spin-polarised): from 4.0 min (10 atoms, 392 k-points) to 7.3 min (20 atoms, 196 k-points) on 16 vCPUs (AMD EPYC), summing to 23 min.", "Our DFT code, r²SCAN single point with band energies (10 atoms, 196 k-points, bands at 111 k-points): 11 s on 16 vCPUs (AMD EPYC).", "Our DFT code, r²SCAN single point with density of states (10 atoms, 147 k-points, 1,176-point k-mesh for the density of states): 10 s on 16 vCPUs (AMD EPYC).", "Our DFT code, r²SCAN+SOC single point with density of states (10 atoms, 147 k-points, 1,176-point k-mesh for the density of states): 40 s on 16 vCPUs (AMD EPYC).", "Together these used 8.5 vCPU-hours."]}}